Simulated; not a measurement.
{"formula": "Ti4C2SbSe", "space_group": "P-6m2", "property": "plasma frequency and Fermi velocity", "method": {"name": "r²SCAN", "program": "The DFT code and BoltzTraP2 26.3.1", "known_error": "In our tests on 28 metals, its plasma frequencies missed the measured ones by 13% in the median and were mostly too high, most of all in the magnets Fe and FeSn, at 1.7 and 2.6 times the measured."}, "notes": ["BoltzTraP2 interpolated the bands from 400 irreducible k-points. The sums over the Fermi surface are at 300 K, without spin–orbit coupling. The plasma frequency is Drude's, unscreened. All electrons are taken to have one mean free path λ, which isn't calculated. Correlations that make electrons heavier are left out."], "values": {"plasma_frequency_eV": 3.85, "rms_fermi_velocity_1e5_m_per_s": 4.27, "resistivity_times_mean_free_path_1e-16_ohm_m2": 15.6, "lowest_plasma_frequency_eV": 2.73, "highest_plasma_frequency_eV": 4.3, "resistivity_times_mean_free_path_along_best_axis_1e-16_ohm_m2": 12.3, "resistivity_times_mean_free_path_along_worst_axis_1e-16_ohm_m2": 33.8}, "structure": {"cell": {"a": 3.252, "c": 12.382}, "sites": [["Ti", "2g", 0, 0, 0.3525], ["Ti", "2h", "1/3", "2/3", 0.1772], ["C", "2i", "2/3", "1/3", 0.2638], ["Sb", "1a", 0, 0, 0], ["Se", "1d", "1/3", "2/3", 0.5]], "relaxed_in": "r²SCAN", "starting_structure": "a calculated one from the Open Quantum Materials Database"}, "ground_state": {"method": "r²SCAN", "program": "dft", "energy_above_hull_meV_per_atom": 7, "magnetic_order": "none"}, "notes_on_the_results": {"notes": ["The plasma frequency is 4.30 eV in the ab plane and 2.73 along c, with a root mean square of 3.85. On their own k-mesh, these sums have 0.44 states per eV and atom at the Fermi level.", "The resistivity times λ is 12.3 × 10⁻¹⁶ Ω m² in the ab plane and 33.8 along c, with a harmonic mean of 15.6."]}, "run_times": {"this_property": ["r²SCAN single point with band energies, 2 runs (8 atoms, 576 k-points): 18 s (bands at 72 k-points) and 26 s (bands at 176 k-points) on 4 vCPUs (AMD EPYC).", "r²SCAN single point with band energies, 3 runs (8 atoms, 576 k-points): from 13 s (bands at 400 k-points) to 16 s (bands at 320 k-points) on 16 vCPUs (AMD EPYC), summing to 43 s.", "BoltzTraP2, band interpolation and Boltzmann transport, 3 runs (8 atoms, 6 bands): from 3 s (72 irreducible k-points) to 5 s (400 irreducible k-points) on 4 vCPUs (AMD EPYC), summing to 12 s.", "Together these used 15 vCPU-minutes."]}}